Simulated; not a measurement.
{"formula": "LiSr2Pt2Al", "space_group": "Ibam", "property": "plasma frequency and Fermi velocity", "method": {"name": "r²SCAN", "program": "The DFT code and BoltzTraP2 26.3.1", "known_error": "In our tests on 28 metals, its plasma frequencies missed the measured ones by 13% in the median and were mostly too high, most of all in the magnets Fe and FeSn, at 1.7 and 2.6 times the measured."}, "notes": ["BoltzTraP2 interpolated the bands from 6843 irreducible k-points. The sums over the Fermi surface are at 300 K, without spin–orbit coupling. The plasma frequency is Drude's, unscreened. All electrons are taken to have one mean free path λ, which isn't calculated. Correlations that make electrons heavier are left out."], "values": {"plasma_frequency_eV": 2.68, "rms_fermi_velocity_1e5_m_per_s": 4.51, "resistivity_times_mean_free_path_1e-16_ohm_m2": 33.7, "lowest_plasma_frequency_eV": 1.81, "highest_plasma_frequency_eV": 3.27, "resistivity_times_mean_free_path_along_best_axis_1e-16_ohm_m2": 24.1, "resistivity_times_mean_free_path_along_worst_axis_1e-16_ohm_m2": 59.9}, "structure": {"cell": {"a": 6.087, "b": 14.665, "c": 6.218}, "sites": [["Li", "4a", 0, 0, 0.25], ["Sr", "8j", 0.2325, 0.1695, 0], ["Pt", "8j", 0.2194, 0.4008, 0], ["Al", "4b", 0.5, 0, 0.25]], "relaxed_in": "r²SCAN", "starting_structure": "a calculated one from the Alexandria database"}, "ground_state": {"method": "r²SCAN", "program": "dft", "energy_above_hull_meV_per_atom": 0, "magnetic_order": "none"}, "notes_on_the_results": {"notes": ["The plasma frequency is 3.27 eV along c, 2.75 along a and 1.81 along b, with a root mean square of 2.68. On their own k-mesh, these sums have 0.31 states per eV and atom at the Fermi level.", "The resistivity times λ is 24.1 × 10⁻¹⁶ Ω m² along c, 32.4 along a and 59.9 along b, with a harmonic mean of 33.7.", "The remaining notes are on the crystal's structure and ground state.", "Spin–orbit coupling takes the ground state's density of states at the Fermi level from 0.32 to 0.24 per eV per atom."]}, "run_times": {"this_property": ["r²SCAN single point with band energies, 17 runs (12 atoms, 160 k-points): from 10 s (bands at 54 k-points) to 63 s (bands at 1,140 k-points) on 16 vCPUs (Intel Xeon), summing to 11 min.", "BoltzTraP2, band interpolation and Boltzmann transport, 5 runs (12 atoms, 5 bands): from 2 s (54 irreducible k-points) to 36 s (2,293 irreducible k-points) on 4 vCPUs (AMD EPYC), summing to 52 s.", "BoltzTraP2, band interpolation and Boltzmann transport (12 atoms, 5 bands, 6,843 irreducible k-points): 2.5 min on 32 vCPUs (AMD EPYC).", "Together these used 4.4 vCPU-hours."]}}